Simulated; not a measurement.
{"formula": "Ti2AuZn", "space_group": "Pmmm", "property": "relaxed structure and formation energy", "method": {"name": "r²SCAN", "program": "our DFT code", "known_error": "On alloys and other crystals with few anions or none in our tests, it missed measured formation enthalpies by 0.05 eV per atom and volumes by 1.5% on average. Its competing phases and elements may have used any of our builds. Put on one zero, their energies agreed within 0.13 meV per atom in nine of ten, but about one magnetic run in fifty ended in another state."}, "notes": ["A learned potential took the relaxation's first steps, and DFT finished it. No distortion of lower symmetry was looked for, except any that an order of spins or orbitals brings, so the crystal may be unstable against one.", "The values with spin–orbit coupling rest on a further run, with no atom moved and the spins started along c. All the others leave it out. In our tests on six compounds, our DFT code and VASP differed by 0.01 eV per atom on average in the coupling's effect on the formation energy.", "The hull is built from a list of measured and predicted phases of these elements, in the same method. Most of those were relaxed by a learned potential and then loosely by DFT, which in a few left the potential's cell as it was.", "In our tests the cohesive energies of 22 transition metals missed by 0.4 eV per atom on average, and a compound carries its elements' errors in proportion.", "The states at the Fermi level are averaged over about 0.1 eV.", "The formation energy is relative to ω-Ti (lower in r²SCAN than its usual form), fcc Au and hcp Zn.", "Our list of phases has no other structure of this formula, so none was compared.", "r²SCAN can give a metal moments that are too large, or that the real one lacks, and can choose the wrong order."], "caution": "Some of these results are doubtful; see the notes after them.", "structure": {"cell": {"a": 2.887, "b": 3.923, "c": 5.702}, "sites": [["Ti", "2q", 0, 0, 0.2577], ["Au", "1f", 0.5, 0.5, 0], ["Zn", "1h", 0.5, 0.5, 0.5]], "relaxed_in": "r²SCAN", "before_relaxation": {"source": "a calculated one from the Alexandria database", "space_group": "P4/mmm", "cell": {"a": 3.318, "c": 5.98}, "sites": [["Ti", "2g", 0, 0, 0.2622], ["Au", "1c", 0.5, 0.5, 0], ["Zn", "1d", 0.5, 0.5, 0.5]]}}, "values": {"formation_energy_eV_per_atom": -0.357, "energy_above_hull_meV_per_atom": 27, "cohesive_energy_eV_per_atom": 3.92, "band_gap_eV": 0.0, "states_at_fermi_level_per_eV_per_atom": 0.64, "unenhanced_sommerfeld_coefficient_mJ_per_K2_per_mol_of_atoms": 1.51, "density_g_per_cm3": 9.21, "volume_Å3_per_atom": 16.14, "magnetic_order": "antiferromagnetic", "kind_of_order_is_decided_in_this_method": true, "net_moment_μB_per_formula_unit": 0.0, "formation_energy_with_spin_orbit_eV_per_atom": -0.381, "band_gap_with_spin_orbit_eV": 0.0, "states_at_fermi_level_with_spin_orbit_per_eV_per_atom": 0.64, "dimensions_of_bonding": 3, "is_polar": false, "nearest_neighbours_Å": {"Ti–Ti": 2.76, "Ti–Zn": 2.8, "Ti–Au": 2.84}, "neighbours": {"Ti": "4 Ti (1 at 2.76, 2 at 2.89 and 1 at 2.94 Å), 4 Zn at 2.80 Å and 4 Au at 2.84 Å [cuboctahedron]", "Au": "8 Ti at 2.84 Å, 2 Zn at 2.85 Å and 2 Au at 2.89 Å [cuboctahedron]", "Zn": "8 Ti at 2.80 Å, 2 Au at 2.85 Å and 2 Zn at 2.89 Å [cuboctahedron]"}, "lowest_mixture_of_other_formulas": [{"formula": "TiAu", "space_group": "Pmma", "share_of_atoms": 0.375, "formation_energy_eV_per_atom": -0.478, "structure_is_from": "the Materials Project"}, {"formula": "TiZn2", "space_group": "P6_3/mmc", "share_of_atoms": 0.375, "formation_energy_eV_per_atom": -0.29, "structure_is_from": "the Materials Project"}, {"formula": "Ti3Au", "space_group": "Pm-3n", "share_of_atoms": 0.25, "formation_energy_eV_per_atom": -0.387, "structure_is_from": "the Materials Project"}], "energy_above_that_mixture_meV_per_atom": 27}, "notes_on_the_results": {"notes": ["The crystal's relaxation began in space group P4/mmm with 4 atoms in the primitive cell, and didn't keep that symmetry.", "The pattern of the opposed spins is in doubt, since the order that was lowest in rougher runs seems to lack a change of structure by which the ground state gained.", "Against the structure on which the magnetic orders were first compared, the lowest one's relaxation strains the crystal by up to 17.6%."]}, "run_times": {"relaxation_and_ground_state": ["The learned potential PET-MAD, first guess at the structure, which DFT may not use (4 atoms): 15 s on 4 vCPUs (AMD EPYC).", "Our DFT code, r²SCAN single point, 29 runs: from 9 s (4 atoms, 128 k-points, spin-polarised) to 58 s (8 atoms, 864 k-points, spin-polarised) on 4 vCPUs (Intel Xeon), summing to 12 min.", "Our DFT code, r²SCAN single point, 5 runs (8 atoms, 1,728 k-points, spin-polarised): 19 to 47 s each on 16 vCPUs (Intel Xeon), summing to 2.7 min.", "Our DFT code, r²SCAN relaxation, 4 runs (4 atoms, 576 k-points, spin-polarised): from 14 s (2 steps) to 33 s (8 steps) on 4 vCPUs (Intel Xeon), summing to 93 s.", "Our DFT code, r²SCAN relaxation, 16 runs (spin-polarised): from 10 s (8 atoms, 288 k-points, 2 steps) to 74 s (8 atoms, 1,728 k-points, 5 steps) on 16 vCPUs, summing to 7.1 min.", "Our DFT code, r²SCAN single point (8 atoms, 360 k-points, spin-polarised, light settings): 64 s on 4 vCPUs (Intel Xeon).", "Our DFT code, r²SCAN single point with band energies (8 atoms, 1,728 k-points, bands at 276 k-points, spin-polarised): 48 s on 16 vCPUs (Intel Xeon).", "Our DFT code, r²SCAN single point with density of states (8 atoms, 162 k-points, 1,296-point k-mesh for the density of states, spin-polarised): 24 s on 16 vCPUs (AMD EPYC).", "Our DFT code, r²SCAN+SOC single point with density of states (8 atoms, 162 k-points, 1,296-point k-mesh for the density of states): 40 s on 16 vCPUs (Intel Xeon).", "Together these used 4.1 vCPU-hours."]}}